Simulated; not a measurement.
{"formula": "Li2BaSnSe4", "space_group": "I-42m", "property": "spin–orbit splittings at the band edges", "method": {"name": "r²SCAN with spin–orbit coupling", "program": "dft", "known_error": "In our tests on 11 semiconductors with no atom heavier than tellurium, r²SCAN's split-off energies were typically 5% under the measured ones (in Carrier and Wei, arXiv:cond-mat/0403409), while its gaps are usually too narrow, and its spin splittings have had only one test against measurement (Sakano et al., arXiv:1205.3005)."}, "notes": ["The bands, and so the gap, were made self-consistent with spin–orbit coupling, with no atom moved.", "Coordinates of k are in the reciprocal axes of the conventional cell.", "The remaining notes are on the crystal's structure and ground state.", "The gap in r²SCAN+rVV10 is typically 20 to 30% too narrow, by our tests."], "structure": {"cell": {"a": 7.114, "c": 8.46}, "sites": [["Li", "4d", 0, 0.5, 0.25], ["Ba", "2a", 0, 0, 0], ["Sn", "2b", 0, 0, 0.5], ["Se", "8i", 0.2048, 0.2048, 0.3269]], "relaxed_in": "r²SCAN+rVV10", "starting_structure": "a calculated one, made by putting other elements into a structure from the Materials Project or the Crystallography Open Database and relaxing it with the learned potential PET-OMat"}, "values": {"r²SCAN_gap_without_the_coupling_eV": 2.08, "r²SCAN_gap_with_the_coupling_eV": 2.08, "valence_top_at": "zone-boundary point k = (0, 0, 1)", "conduction_bottom_at": "zone-boundary point k = (0, 0, 1)", "valence_spin_splitting_meV": 0, "valence_spin_splitting_coefficient_α_eV_Å": 0.11, "conduction_spin_splitting_meV": 0, "conduction_spin_splitting_coefficient_α_eV_Å": "under 0.05"}, "measured": ["Measured: band gap 2.18 eV (tetragonal).", "Measured: band gap 2.18 eV (powder)."], "ground_state": {"method": "r²SCAN+rVV10", "program": "dft", "energy_above_hull_meV_per_atom": 0, "magnetic_order": "none"}, "notes_on_the_results": {"notes": ["Without the coupling, neither edge is a threefold level that lies clear of the other bands, so no split-off energy is given.", "Spins at the valence edge: the band's two branches lie within 1 meV of each other. Near the zone-boundary point k = (0, 0, 1) they part by 2αk, with a linear coefficient α of 0.11 eV Å across [0 0 1] and next to nothing along it. The spins turn the opposite way to k as k goes round the point, in Dresselhaus's pattern. Their component along any one axis makes up at most 50% of their squared length, with each direction of k weighted by its splitting squared. Rashba's pattern makes up 0% of the spins' squared length, with the same weights.", "Spins at the conduction edge: the band's two branches lie within 1 meV of each other. Near the zone-boundary point k = (0, 0, 1) they have no splitting that is linear in k, or one with a coefficient under 0.05 eV Å. The fit gives about 0.013, which is too small to be resolved here."]}, "run_times": {"this_property": ["r²SCAN single point, 2 runs (8 atoms): 8 s (75 k-points) and 13 s (192 k-points) on 4 vCPUs (Intel Xeon).", "r²SCAN single point with band energies, 2 runs (8 atoms, 75 k-points): 7 s (bands at 3 k-points) and 15 s (bands at 36 k-points) on 4 vCPUs (Intel Xeon).", "r²SCAN+SOC single point with band energies (8 atoms, 75 k-points, with a search for the band edges over many further k-points): 18 s on 16 vCPUs (AMD EPYC).", "Together these used 7.7 vCPU-minutes."]}}